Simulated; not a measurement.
{"formula": "Rb4Ru2OCl10", "space_group": "I4/mmm", "property": "Mössbauer parameters", "of": {"nucleus": "99Ru"}, "method": {"name": "r²SCAN+rVV10", "program": "dft", "known_error": "In our tests its isomer shifts missed 11 measured ones by 0.06 mm/s on average, of a range of 1.9."}, "notes": ["The parameters are for atoms at rest. Velocities are for the γ ray of 89.4 keV. The coupling is eQVzz, for the excited level's tabulated quadrupole moment Q of +231 mb (Stone, IAEA, INDC(NDS)-0833, 2021).", "The isomer shift is against Ru metal, from the density at the nucleus by a straight line that is fitted to the measured shifts of 11 sites. Four of those are complex ions, which we calculated in salts of our own choice. We haven't compared this nucleus's calculated couplings with measured ones."], "caution": "The crystal's structure or ground state is in some doubt; see the notes after the results.", "structure": {"cell": {"a": 7.265, "c": 17.068}, "sites": [["Rb", "4c", 0, 0.5, 0], ["Rb", "4d", 0, 0.5, 0.25], ["Ru", "4e", 0, 0, 0.105], ["O", "2a", 0, 0, 0], ["Cl", "4e", 0, 0, 0.2416], ["Cl", "16m", 0.2314, 0.2314, 0.1145]], "relaxed_in": "r²SCAN+rVV10", "starting_structure": "a guess, made by putting other elements into another crystal's structure, and relaxing or resizing it with learned potentials"}, "values": {"sites": {"Ru": {"isomer_shift_mm_per_s": -0.35, "quadrupole_coupling_mm_per_s": 0.66, "Vzz_1e21_V_per_m2": 8.47, "asymmetry": 0, "Vzz_axis": "along c (towards a neighbouring O)"}}}, "ground_state": {"method": "r²SCAN+rVV10", "program": "dft", "energy_above_hull_meV_per_atom": 7, "magnetic_order": "none"}, "notes_on_the_results": {"notes": ["By Löwdin's projections, Ru's d orbitals hold 6.58 electrons, and dxy + dx²−y² − (dxz + dyz)/2 − dz² is +0.64, with z along the axis of Vzz. These counts move charge from anions to cations, so they compare only between sites with like neighbours, and to about 0.03 electron. A positive imbalance makes Vzz more positive, but uneven p orbitals, which aren't counted, often outweigh it.", "The remaining notes are on the crystal's structure and ground state.", "At its size, the gap in r²SCAN+rVV10 is typically 20 to 40% too narrow, by our tests, and can be under half the real one."]}, "run_times": {"this_property": ["r²SCAN+rVV10 single point with electric field gradients (17 atoms, 75 k-points): 16 s on 4 vCPUs (AMD EPYC).", "r²SCAN+rVV10 single point (17 atoms, 75 k-points): 22 s on 4 vCPUs (AMD EPYC).", "Together these used 2.5 vCPU-minutes."]}}